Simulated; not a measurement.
{"formula": "YCo3Ga2", "space_group": "P-62m", "property": "magnetic ground state among collinear orders", "method": {"name": "r²SCAN", "program": "dft", "known_error": "On metals of V to Ni other than oxides and halides in our tests, it told rightly whether a magnet has a net moment or is an antiferromagnet in 82 of 96, made strong magnets' net moments 14% too large on average, and gave moments to 13 of 22 that have no magnetic order. Its competing phases and elements may have used any of our builds. Put on one zero, their energies agreed within 0.13 meV per atom in nine of ten, but about one magnetic run in fifty ended in another state."}, "notes": ["The moments are spins alone, and a site's is that within a sphere whose radius is about 0.4 of its atom's shortest bond.", "A label such as Y1 counts that element's sites, in the structure's order.", "r²SCAN puts the magnetic metals Cr, Fe and Co too low in energy beside many of their compounds, so one that has been made can seem unstable, most of all where that element is among its competing phases.", "Plain r²SCAN's moments in the antiferromagnetic metals that we tested were about right where the measured ones are large, but 1 to 2 μB too high where those are about 2 μB or less. Plain r²SCAN also gives moments, small or large, to many metals that have no magnetic order."], "caution": "Some of these results are doubtful; see the notes after them.", "values": {"magnetic_order": "antiferromagnetic", "kind_of_order_is_decided_in_this_method": true, "net_moment_μB_per_formula_unit": 0.0, "site_moments_μB": {"Y1": [0.13, -0.13], "Co1": [1.89, -1.89, 1.81, -1.81], "Co2": [1.39, -1.39, 1.34, -1.34], "Ga1": [0.04, -0.04, 0.0], "Ga2": [0.03, -0.03]}, "list_of_orders": [{"order": "the ground state's order (spins opposed in none of the Co1–Co2 pairs at 2.41 Å, none of the Co2–Co2 pairs at 2.80 Å and 2/3 at 4.09 Å)", "energy_meV_per_magnetic_atom": -3.0}, {"order": "parallel spins", "energy_meV_per_magnetic_atom": 0}, {"order": "spins opposed in none of the Co1–Co2 pairs at 2.41 Å, 2/3 of the Co2–Co2 pairs at 2.80 Å and 2/3 at 4.09 Å", "energy_meV_per_magnetic_atom": 5.8}]}, "structure": {"cell": {"a": 8.868, "c": 3.971}, "sites": [["Y", "1a", 0, 0, 0], ["Y", "2d", "1/3", "2/3", 0.5], ["Co", "3g", 0.293, 0, 0.5], ["Co", "6j", 0.178, 0.3617, 0], ["Ga", "3f", 0.498, 0, 0], ["Ga", "3g", 0.7247, 0, 0.5]], "relaxed_in": "r²SCAN", "starting_structure": "a guess, made by putting other elements into another crystal's structure, and relaxing or resizing it with learned potentials"}, "ground_state": {"method": "r²SCAN", "program": "dft", "energy_above_hull_meV_per_atom": 55}, "notes_on_the_results": {"notes": ["By their coarse meshes of k-points, the list's energies can be several meV off.", "Spins are parallel out to 3.97 Å, and opposed in 2/3 of the Co2–Co2 pairs at 4.06 Å and in none of the Co1–Co2 pairs at 4.31 Å.", "This is the lowest state found from 56 collinear starts. The list's distances and energies, per Co, are from rougher runs with fewer k-points, on the structure relaxed from parallel spins. With the two compared states relaxed and with the full k-points, this state lies 4.1 meV per Co below parallel spins. The list leaves out further states, from +81 up.", "In its magnetic order, a distortion strains the crystal by up to 0.4% and shifts atoms by up to 0.02 Å, which is averaged out in the structure that is given."]}}